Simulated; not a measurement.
{"reaction": "ScCp2(vinyl) → ScCp2 + vinyl", "what": "Loss of vinyl from bis(cyclopentadienyl)(vinyl)scandium as a radical, in the gas", "ligands": {"Cp": "cyclopentadienyl", "vinyl": "vinyl"}, "about": "Each species is calculated as one uncharged molecule in vacuum, in its lowest form found, whatever its form in a real solid, liquid or vapour. Molecules are chosen to fill series, and some have never been made.", "series": ["Loss of vinyl from MCp2(vinyl) as a radical, in the gas", "Loss of X from ScCp2X as a radical, in the gas", "Loss of vinyl from Sc(vinyl)Z2 as a radical, in the gas"], "method": {"program": "The DFT code, in Gaussian basis sets, with all electrons and scalar relativity (X2C).", "structures": "Shapes, conformers and spins were searched with the learned potential OrbMol-v2. The lowest few of each spin were then relaxed in PBE0-D3(BJ), which also gave the harmonic vibrations. That used x2c-TZVPPall on C and H, and the energies' basis on other atoms.", "energies": "Single points on those structures, each with a search for lower electronic states, in x2c-TZVPPall (quadruple zeta from K on) with added diffuse functions, and with no counterpoise correction. Open shells are unrestricted, and so is a singlet where that lowers it. Each species has the spin that is lowest in ωB97M-V, which is the main method. ωB97M(2) is a double hybrid. Its second-order term can fail badly for a partly filled d shell, above all in the first row.", "CCSD(T)": "On restricted Hartree–Fock orbitals, in x2c-TZVPPall, plus MP2's change on going to x2c-QZVPPall with added diffuse functions. Hf to Hg instead have cc-pwCVTZ-PP and cc-pwCVQZ-PP, with core potentials. The valence is correlated, with any shells just under it, and the rest is frozen. It isn't extrapolated to a complete basis.", "thermal_terms": "An ideal gas at 1 bar, of rigid rotors with PBE0-D3(BJ)'s unscaled harmonic vibrations. The entropy of modes under about 100 cm⁻¹ is damped by Grimme's formula. Only one conformer counts, so entropies and free energies of floppy molecules are rough. All the methods share these terms, and the spin–orbit shift.", "charges_and_bond_orders": "Intrinsic charges and spin populations come from the DFT code's own form of intrinsic atomic orbitals, and bond orders are Wiberg–Mayer indices in similar orbitals.", "spin_orbit_coupling": "Only degenerate radicals' first-order lowering is counted, from their PBE0 orbitals, or for a free atom from the DFT code's built-in PBE atom."}, "check_against_measurements": "This reaction counts as unchecked, as the check had too few cases like it. On 30 measured transition metals' bond enthalpies (nearly all to F, Cl or methyl, and none of them to Zr or Hf), ωB97M-V is off by a mean of 18 kJ/mol (4.8%), and passes the marks that were set beforehand.", "check_of_the_search": "Of 139 random reactions that were searched again, with 2.5 times the effort and other random starts, 0 of 263 species and 2 of 32 saddles came out over 4 kJ/mol lower. The largest fall in a barrier was 41 kJ/mol (13%). The reaction enthalpies moved by a mean of 0.1 kJ/mol (0.04%). That leaves out 1 whose repeat hadn't ended.", "products_less_reactants": {"enthalpy_at_298_K_kJ_per_mol": {"ωB97M-V": 298.4, "PBE0-D3(BJ)": 287.8, "r²SCAN-D4": 282.2, "ωB97M(2)": 313.0, "CCSD(T)": 314.5}, "agreement": "The 5 values agree on its sign. They span 32 kJ/mol, or 11% of ωB97M-V's.", "its_parts_kJ_per_mol": {"ωB97M-V electronic energy": 313.4, "spin–orbit shift": -0.6, "PBE0-D3(BJ) zero-point energy": -18.7, "heating to 298 K": 4.3}, "PBE0-D3(BJ)_entropy_at_298_K_J_per_mol_K": 186, "ωB97M-V_Gibbs_energy_at_1_bar_kJ_per_mol": {"298 K": 243, "500 K": 206, "700 K": 169}, "D3(BJ)_dispersion's_part_of_PBE0's_value_kJ_per_mol": 18.8}, "the_broken_bond_in_PBE0-D3(BJ)": {"ligand": "vinyl", "distances_Å": {"Sc–C": 2.221}, "bond_order": 0.7, "relaxed_force_constant_N_per_m": 151, "ligand's_intrinsic_charge_e": -0.48, "ligand's_Bader_charge_e": -0.66, "electronic_energy_to_part_the_unrelaxed_fragments_kJ_per_mol": 351, "their_relaxation_afterwards_kJ_per_mol": {"the rest": -16, "the ligand": -32}}, "ceilings_on_the_rate": {"method": "A rough ceiling, as no path was searched: the equilibrium constant, times the rate at which the two products would rejoin if every collision of hard spheres 5 Å across did so, and at most kT/h. A barrier to rejoining, a change of spin or the need to line up makes the real rate lower, perhaps by powers of ten. It's the forward rate alone, in the high-pressure limit, so a small molecule at a reactor's pressure can be far slower, and a surface far faster. The rates aren't checked against measurements, and an error of 10 kJ/mol changes one 8-fold at 300 °C. The methods share their entropies, whose error can be tenfold too, and isn't in the spread.", "200 °C": {"log10_of_the_rate_per_s": {"ωB97M-V": -13.4, "PBE0-D3(BJ)": -12.2, "r²SCAN-D4": -11.6, "ωB97M(2)": -15.0, "CCSD(T)": -15.1}, "spread_across_methods_in_powers_of_ten": 3.6, "in_ωB97M-V": {"set_by": "the products' parting", "ΔH_kJ_per_mol": 298, "log10_of_the_prefactor_of_exp(−ΔH/RT)_per_s": 19.5}}, "300 °C": {"log10_of_the_rate_per_s": {"ωB97M-V": -7.7, "PBE0-D3(BJ)": -6.7, "r²SCAN-D4": -6.2, "ωB97M(2)": -9.0, "CCSD(T)": -9.1}, "spread_across_methods_in_powers_of_ten": 2.9, "in_ωB97M-V": {"set_by": "the products' parting", "ΔH_kJ_per_mol": 297, "log10_of_the_prefactor_of_exp(−ΔH/RT)_per_s": 19.4}}, "400 °C": {"log10_of_the_rate_per_s": {"ωB97M-V": -3.7, "PBE0-D3(BJ)": -2.9, "r²SCAN-D4": -2.4, "ωB97M(2)": -4.8, "CCSD(T)": -4.9}, "spread_across_methods_in_powers_of_ten": 2.5, "in_ωB97M-V": {"set_by": "the products' parting", "ΔH_kJ_per_mol": 296, "log10_of_the_prefactor_of_exp(−ΔH/RT)_per_s": 19.3}}}, "species": [{"species": "ScCp2(vinyl)", "name": "bis(cyclopentadienyl)(vinyl)scandium", "formula": "C12H13Sc", "spin": "singlet", "starts_relaxed": {"by the learned potential": 32, "by DFT, until clearly higher": 1}, "in_PBE0-D3(BJ)": {"bonds_to_the_centre": [{"ligand": "Cp", "count": 2, "binds": "by 5 of its 5 possible donor atoms", "distances_Å": {"Sc–C": [2.462, 2.463, 2.463, 2.466, 2.468]}, "sum_of_those_bonds'_orders": 1.03, "ligand's_intrinsic_charge_e": -0.41}, {"ligand": "vinyl", "count": 1, "distances_Å": {"Sc–C": 2.221}, "bond_order": 0.7, "relaxed_force_constant_N_per_m": 151, "ligand's_intrinsic_charge_e": -0.48}], "angles_degrees": {"C–Sc–Cp": [109, 113], "Cp–Sc–Cp": [138]}, "centre's_charge_e": {"intrinsic": 1.31, "Bader": 1.84}, "dipole_moment_D": 1.78, "highest_filled_level_eV": -6.46, "orbital_gap_eV": 5.03, "zero_point_energy_kJ_per_mol": 549.9, "entropy_at_298_K_J_per_mol_K": 470, "strongest_harmonic_infrared_bands_[cm⁻¹,km/mol]": [[438, 58], [481, 55], [808, 377], [1042, 60], [3079, 57]], "atoms_Å": "Sc 0.000 0.000 0.000; C -0.180 2.406 0.516; C 0.175 2.307 -0.844; C 1.471 1.753 -0.919; C 1.911 1.503 0.393; C 0.891 1.903 1.283; H -1.111 2.791 0.903; H -0.435 2.610 -1.683; H 2.016 1.531 -1.823; H 2.858 1.061 0.668; H 0.926 1.845 2.361; C -2.435 -0.184 0.316; C -1.867 -0.186 1.606; C -1.092 -1.357 1.738; C -1.190 -2.087 0.534; C -2.019 -1.362 -0.343; H -3.081 0.579 -0.091; H -1.992 0.580 2.356; H -0.526 -1.648 2.611; H -0.695 -3.019 0.313; H -2.283 -1.652 -1.350; C 0.901 -2.248 -2.088; C 1.309 -1.313 -1.221; H 1.569 -2.757 -2.784; H -0.140 -2.558 -2.162; H 2.387 -1.117 -1.279"}}, {"species": "ScCp2", "name": "bis(cyclopentadienyl)scandium", "formula": "C10H10Sc", "spin": "doublet", "⟨S²⟩_in_ωB97M-V": 0.751, "starts_relaxed": {"by the learned potential": 32, "by DFT, until clearly higher": 2}, "in_PBE0-D3(BJ)": {"bonds_to_the_centre": [{"ligand": "Cp", "count": 2, "binds": "by 5 of its 5 possible donor atoms", "distances_Å": {"Sc–C": [2.399, 2.401, 2.453, 2.457, 2.49]}, "sum_of_those_bonds'_orders": 1.05, "ligand's_intrinsic_charge_e": -0.58}], "angles_degrees": {"Cp–Sc–Cp": [179]}, "centre's_charge_e": {"intrinsic": 1.16, "Bader": 1.52}, "centre's_intrinsic_spin_population": 0.86, "dipole_moment_D": 0.36, "highest_filled_level_eV": -3.63, "orbital_gap_eV": 2.68, "zero_point_energy_kJ_per_mol": 435.0, "entropy_at_298_K_J_per_mol_K": 422, "strongest_harmonic_infrared_bands_[cm⁻¹,km/mol]": [[394, 21], [748, 80], [790, 176], [1004, 65], [1029, 53]], "atoms_Å": "Sc 0.000 0.000 0.000; C -1.691 0.811 1.496; C -2.271 -0.244 0.739; C -1.635 -1.451 1.122; C -0.672 -1.145 2.106; C -0.701 0.245 2.338; H -1.988 1.849 1.474; H -3.087 -0.151 0.038; H -1.858 -2.436 0.740; H -0.018 -1.855 2.593; H -0.088 0.781 3.047; C 0.988 1.532 -1.558; C 2.082 0.999 -0.831; C 2.183 -0.373 -1.136; C 1.160 -0.701 -2.049; C 0.415 0.475 -2.316; H 0.682 2.568 -1.576; H 2.735 1.550 -0.170; H 2.915 -1.058 -0.733; H 0.986 -1.676 -2.480; H -0.405 0.562 -3.012"}}, {"species": "vinyl", "name": "vinyl radical", "formula": "C2H3", "smiles": "[CH]=C", "spin": "doublet", "⟨S²⟩_in_ωB97M-V": 0.762}], "run_times": ["search over shapes, conformers and spins, with the learned potential OrbMol-v2, 3 runs (5 to 26 atoms): 14 to 164 s each on 4 vCPUs (AMD EPYC).", "PBE0-D3(BJ) relaxations and vibrations, in the DFT code (26 atoms): 289 s on 16 vCPUs (AMD EPYC).", "single points in four functionals, with PBE0's charges and bond orders, in the DFT code (26 atoms): 147 s on 16 vCPUs (AMD EPYC).", "PBE0-D3(BJ) relaxations and vibrations, in the DFT code (21 atoms): 555 s on 8 vCPUs (AMD EPYC).", "single points in four functionals, with PBE0's charges and bond orders, in the DFT code (21 atoms): 391 s on 8 vCPUs (AMD EPYC).", "PBE0-D3(BJ) relaxations and vibrations, in the DFT code (5 atoms): 19 s on 4 vCPUs (AMD EPYC).", "single points in four functionals, with PBE0's charges and bond orders, in the DFT code (5 atoms): 16 s on 4 vCPUs (AMD EPYC).", "CCSD(T) in a triple-zeta basis, and MP2 in a quadruple-zeta one, in the DFT code, 2 runs (21 to 26 atoms): 42 to 139 s each on one H200.", "CCSD(T) in a triple-zeta basis, and MP2 in a quadruple-zeta one, in the DFT code (5 atoms): 8 s on 4 vCPUs (AMD EPYC).", "PBE0-D3(BJ) single points of the two unrelaxed fragments, in the DFT code (21 atoms): 27 s on 8 vCPUs (AMD EPYC)."]}